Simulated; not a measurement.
{"formula": "KB3H8", "space_group": "P2_1/m", "property": "band gap under pressure", "method": {"name": "r²SCAN, from cells of slightly less and more volume with the shape and atoms relaxed, at 0 K", "program": "dft", "known_error": "In our tests of r²SCAN on nine mostly stiff crystals without moments, the gap's dE/d ln V was on average 1.0 eV from the measured one and its dE/dP 7 meV per GPa, though a soft crystal's error per GPa can be many times that."}, "notes": ["The remaining notes are on the crystal's structure and ground state.", "The gap in r²SCAN is typically 20 to 30% too narrow, by our tests."], "values": {"gap_slope_with_pressure_meV_per_GPa": -160, "gap_slope_with_log_volume_eV": 1.73, "least_direct_gap_slope_with_log_volume_eV": 3.39, "hydrostatic_bulk_modulus_GPa": 10.8}, "structure": {"cell": {"a": 5.204, "b": 8.036, "c": 5.648, "beta": 93.39}, "sites": [["K", "2e", 0.2301, 0.25, 0.3969], ["B", "2e", 0.6265, 0.25, 0.948], ["B", "4f", 0.2097, 0.6383, 0.2683], ["H", "2e", 0.3948, 0.25, 0.9264], ["H", "2e", 0.7154, 0.25, 0.1496], ["H", "4f", -0.0051, 0.5845, 0.2305], ["H", "4f", 0.329, 0.5741, 0.1034], ["H", "4f", 0.3224, 0.5874, 0.4464]], "relaxed_in": "r²SCAN", "starting_structure": "a measured one from the Crystallography Open Database"}, "ground_state": {"method": "r²SCAN", "program": "dft", "energy_above_hull_meV_per_atom": 55, "band_gap_eV": 6.55, "magnetic_order": "none"}, "notes_on_the_results": {"notes": ["With 2% less and more volume (steps of 0.02 in ln V), and the shape and atoms relaxed, the pressure changes by +0.23 and −0.20 GPa, which is a bulk modulus of 10.8 GPa. Each 1% of volume changes a by 0.24%, b by 0.20% and c by 0.53%, and the angles too.", "The r²SCAN gap changes by −36 meV when squeezed and by +33 meV when stretched, so dE/d ln V is 1.73 eV and dE/dP is −160.2 meV per GPa.", "The least direct gap changes by −70 meV when squeezed and by +65 meV when stretched, so its dE/d ln V is 3.39 eV and its dE/dP is −313.5 meV per GPa."]}, "run_times": {"this_property": ["r²SCAN relaxation in a fixed cell, 9 runs (24 atoms, 168 k-points): from 8 s (1 step) to 14 s (5 steps) on 16 vCPUs (AMD EPYC), summing to 1.9 min.", "r²SCAN single point with band energies, 3 runs (24 atoms, 36 k-points, bands at 66 k-points): 6 to 7 s each on 16 vCPUs (AMD EPYC), summing to 20 s.", "Together these used 35 vCPU-minutes."]}}